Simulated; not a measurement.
{"formula": "Pd9AuIn2", "space_group": "P4/mmm", "property": "plasma frequency and Fermi velocity", "method": {"name": "r²SCAN", "program": "The DFT code and BoltzTraP2 26.3.1", "known_error": "In our tests on 28 metals, its plasma frequencies missed the measured ones by 13% in the median and were mostly too high, most of all in the magnets Fe and FeSn, at 1.7 and 2.6 times the measured."}, "notes": ["BoltzTraP2 interpolated the bands from 1734 irreducible k-points. The sums over the Fermi surface are at 300 K, without spin–orbit coupling. The plasma frequency is Drude's, unscreened. All electrons are taken to have one mean free path λ, which isn't calculated. Correlations that make electrons heavier are left out."], "values": {"plasma_frequency_eV": 3.86, "rms_fermi_velocity_1e5_m_per_s": 3.43, "resistivity_times_mean_free_path_1e-16_ohm_m2": 13.7, "lowest_plasma_frequency_eV": 3.67, "highest_plasma_frequency_eV": 3.95, "resistivity_times_mean_free_path_along_best_axis_1e-16_ohm_m2": 13.6, "resistivity_times_mean_free_path_along_worst_axis_1e-16_ohm_m2": 14.0}, "structure": {"cell": {"a": 4.009, "c": 11.806}, "sites": [["Pd", "1a", 0, 0, 0], ["Pd", "2e", 0, 0.5, 0.5], ["Pd", "2g", 0, 0, 0.3324], ["Pd", "4i", 0, 0.5, 0.1663], ["Au", "1c", 0.5, 0.5, 0], ["In", "2h", 0.5, 0.5, 0.3323]], "relaxed_in": "r²SCAN", "starting_structure": "a calculated one from the Alexandria database"}, "ground_state": {"method": "r²SCAN", "program": "dft", "energy_above_hull_meV_per_atom": 21, "magnetic_order": "none"}, "notes_on_the_results": {"notes": ["The plasma frequency is 3.95 eV in the ab plane and 3.67 along c, with a root mean square of 3.86. On their own k-mesh, these sums have 0.76 states per eV and atom at the Fermi level.", "The resistivity times λ is 13.6 × 10⁻¹⁶ Ω m² in the ab plane and 14.0 along c, with a harmonic mean of 13.7."]}, "run_times": {"this_property": ["r²SCAN single point with band energies (12 atoms, 256 k-points, bands at 50 k-points): 56 s on 4 vCPUs (Intel Xeon).", "r²SCAN single point with band energies, 10 runs (12 atoms, 256 k-points): from 9 s (bands at 115 k-points) to 41 s (bands at 693 k-points) on 16 vCPUs, summing to 3.3 min.", "BoltzTraP2, band interpolation and Boltzmann transport, 5 runs (12 atoms): from 8 s (11 bands, 115 irreducible k-points) to 26 s (9 bands, 1,734 irreducible k-points) on 4 vCPUs (Intel Xeon), summing to 65 s.", "Together these used 61 vCPU-minutes."]}}